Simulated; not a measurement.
{"formula": "Ca6As2N", "space_group": "P2_1/c", "property": "plasma frequency and Fermi velocity", "method": {"name": "r²SCAN+rVV10", "program": "The DFT code and BoltzTraP2 26.3.1", "known_error": "In our tests on 28 metals, its plasma frequencies missed the measured ones by 13% in the median and were mostly too high, most of all in the magnets Fe and FeSn, at 1.7 and 2.6 times the measured."}, "notes": ["BoltzTraP2 interpolated the bands from 344 irreducible k-points. The sums over the Fermi surface are at 300 K, without spin–orbit coupling. The plasma frequency is Drude's, unscreened. All electrons are taken to have one mean free path λ, which isn't calculated. Correlations that make electrons heavier are left out.", "These are the figures of the magnetic order that is given, and can change much with that order.", "The remaining notes are on the crystal's structure and ground state.", "r²SCAN+rVV10 can give a metal moments that are too large, or that the real one lacks, and can choose the wrong order."], "caution": "Some of these results are doubtful; see the notes after them.", "structure": {"cell": {"a": 6.586, "b": 7.704, "c": 11.216, "beta": 124.49}, "sites": [["Ca", "4e", 0.1318, 0.0335, 0.2448], ["Ca", "4e", 0.2084, 0.7137, 0.054], ["Ca", "4e", 0.3623, 0.1569, 0.0559], ["As", "4e", 0.2919, 0.1069, 0.7438], ["N", "2a", 0, 0, 0]], "relaxed_in": "r²SCAN+rVV10", "starting_structure": "a calculated one from the Alexandria database"}, "values": {"plasma_frequency_eV": 0.42, "rms_fermi_velocity_1e5_m_per_s": 1.72, "resistivity_times_mean_free_path_1e-16_ohm_m2": 534, "lowest_plasma_frequency_eV": 0.37, "highest_plasma_frequency_eV": 0.49, "resistivity_times_mean_free_path_along_best_axis_1e-16_ohm_m2": 429, "resistivity_times_mean_free_path_along_worst_axis_1e-16_ohm_m2": 669, "spin_polarisation_of_current_percent": 100}, "ground_state": {"method": "r²SCAN+rVV10", "program": "dft", "energy_above_hull_meV_per_atom": 73, "magnetic_order": "ferromagnetic", "kind_of_order_is_decided_in_this_method": false}, "notes_on_the_results": {"notes": ["The plasma frequency is 0.49 eV at 9° from [10−1], 0.38 along b and 0.37 at 25° from [101], with a root mean square of 0.42.", "The resistivity times λ is 429 × 10⁻¹⁶ Ω m² at 10° from [10−1], 556 along b and 669 at 24° from [101], with a harmonic mean of 534.", "The mean plasma frequency is 0.42 eV for the majority spin and 0.01 eV for the minority spin, which add in squares. In these sums the two spins have 0.06 and 0.00 states per eV and atom. With one relaxation time, the current's spin polarisation is 100%, in favour of the majority spin.", "In this method it has few carriers, whose number rests on a slight overlap of the bands, so these figures are only rough.", "The remaining notes are on the crystal's structure and ground state.", "The magnetic order is undecided, since a rougher run with opposed spins, which are slight within the atomic spheres, ended near or below parallel spins and wasn't followed up.", "The ground state's bands, in r²SCAN+rVV10, touch or overlap only slightly, and that functional can close a real gap."]}, "run_times": {"this_property": ["r²SCAN+rVV10 single point with band energies, 5 runs (18 atoms, 200 k-points, spin-polarised): from 1.9 min (bands at 126 k-points) to 3.6 min (bands at 320 k-points) on 16 vCPUs (Intel Xeon), summing to 13 min.", "BoltzTraP2, band interpolation and Boltzmann transport, 3 runs (18 atoms): from 2 s (12 bands, 52 irreducible k-points) to 3 s (11 bands, 126 irreducible k-points) on 4 vCPUs (Intel Xeon), summing to 7 s.", "Together these used 3.4 vCPU-hours."]}}